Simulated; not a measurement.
{"formula": "NbVO4", "space_group": "C2", "property": "refractive index and optical absorption", "method": {"name": "r²SCAN+U by independent particles, moved to HSE06's gap, without excitons, local fields, phonons or spin–orbit coupling", "program": "dft", "known_error": "We have no test on magnets, and in our tests on 54 other crystals with direct gaps over 1.2 eV, it missed the refractive index measured below the gap by 3% on average."}, "notes": ["HSE06 can hold up moments and open a false gap in a compound that is really a metal, as many with one d electron or a mixed valence are.", "The onsets share the error of HSE06's gap. In our tests on seven magnetic oxides of Ti or V, HSE06's gap was 0.9 to 2.2 eV wider than the measured one.", "The remaining notes are on the crystal's structure and ground state.", "In our tests on oxides, the gap in r²SCAN with a U missed measured ones by 0.5 eV on average, and was about as often too wide as too narrow.", "r²SCAN+U can choose the wrong magnetic order, or give one to a crystal that really has none."], "caution": "Some of these results are doubtful; see the notes after them.", "structure": {"cell": {"a": 5.52, "b": 5.501, "c": 5.537, "beta": 119.15}, "sites": [["Nb", "2a", 0, 0, 0], ["V", "2b", 0, 0.2732, 0.5], ["O", "4c", 0.201, 0.0113, 0.4116], ["O", "4c", 0.2107, 0.2679, 0.9296]], "relaxed_in": "r²SCAN+U (U = 1 eV on V)", "starting_structure": "a calculated one from the Materials Project"}, "values": {"refractive_index_at_long_wavelengths": 2.39, "electronic_permittivity": 5.69, "refractive_index_at_589_nm": 2.61, "refractive_index_at_589_nm_by_polarisation": {"nearly perpendicular to the ab plane": 2.35, "along b": 2.62, "at 8° from a": 2.84}, "birefringence_at_long_wavelengths": 0.265, "birefringence_at_589_nm": 0.49, "abbe_number": null, "onset_of_direct_absorption_at_1_per_μm_eV": 1.13, "onset_above_band_gap_eV": 0.01, "onset_of_direct_absorption_at_10_per_μm_eV": 2.5, "direct_absorption_at_589_nm_per_μm": 4.5, "efficiency_of_an_ideal_solar_cell_0.5_μm_thick_by_direct_absorption_percent": 27.6}, "ground_state": {"method": "r²SCAN+U", "program": "dft", "energy_above_hull_meV_per_atom": 62, "magnetic_order": "ferromagnetic"}, "notes_on_the_results": {"notes": ["Every transition is moved up by 0.96 eV, which makes the least direct gap 1.13 eV, as in HSE06. That is also its band gap.", "The transition across r²SCAN+U's least direct gap, at Γ, is weak: its Kane energy 2|p|²/m is 0.03 eV, as a mean over polarisations. The first transition at that point whose mean Kane energy is 1 eV or more lies 2.96 eV higher.", "Some polarisation reaches 1 per μm at 1.13 eV, and at 2.29 eV all of them do, a spread of 1.16 eV. The first polarisation lies along a and the last nearly perpendicular to the ab plane, 82° apart. In between, the strongest absorption falls back to 0.99 per μm, at 1.71 eV.", "Up to 8 eV, the mean ε₂, smoothed, has 6 peaks, of which the lowest in energy and the most prominent are 0.62 at 1.2 eV, 3.2 at 2.7 eV, 6.2 at 5.9 eV and 5.8 at 6.7 eV.", "Light of 589 nm lies above the direct gap, so the index there is the real part of a complex one, which we haven't tested and which can change fast with the wavelength. The mean index rises by 0.1118 from 656 to 486 nm, for an Abbe number of 14.5, which doesn't count, since the crystal absorbs at or near those wavelengths.", "Sunlight (AM1.5G) offers 43.6 mA/cm² above the band gap of 1.12 eV, of which a film 500 nm thick on a mirror, with no reflection at its front, absorbs 36.3. With only the radiative loss of a perfect absorber with that gap, a film's efficiency would be 27.6%. That is as uncertain as the absorption near the edge.", "The shift exceeds the gap that it corrects, so the strength of the absorption near the edge is uncertain. Where that absorption is strong, the index is uncertain too, even at long wavelengths. In a magnet one shift for all transitions is crude, and those within an ion's own shell, which colour many such crystals, are missing.", "The remaining notes are on the crystal's structure and ground state.", "The crystal lies 62 meV per atom above another structure of this formula, one from OQMD in space group C2/m."]}, "run_times": {"this_property": ["HSE06 single point with band energies (6 atoms, 96 k-points, bands at 3 k-points, spin-polarised): 29 s on 16 vCPUs (AMD EPYC).", "r²SCAN+U single point with independent-particle optics, 2 runs (6 atoms, 576 k-points, spin-polarised): 79 s (1 k-point for the optics, 18 empty bands) and 14 min (28 empty bands) on 4 vCPUs (AMD EPYC).", "Together these used 69 vCPU-minutes."]}}